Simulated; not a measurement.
{"formula": "K6AgF12", "space_group": "R-3", "property": "electric field gradients and quadrupole couplings", "method": {"name": "r²SCAN", "program": "dft", "known_error": "In our tests on 74 crystals, none a known magnet or with a U, 83 quadrupole couplings lay typically 10% from the measured ones, but small ones can be far off, and in four salts with nearly degenerate d orbitals Fe's Mössbauer splittings were mostly 1.6 to 3 times too large."}, "notes": ["The gradients are for atoms at rest. Vzz is the tensor's principal value of largest size. A coupling is the size of eQVzz/h, for the isotope's tabulated quadrupole moment Q (Stone, IAEA, INDC(NDS)-0833, 2021). A site's number counts its element's sites in the structure's order.", "The gradients are those of the magnetic state, whose order, uneven filling of the orbitals or slight distortion can give a site a gradient or an asymmetry that the structure's symmetry forbids. Where it makes a site's atoms differ, the largest is given. An NQR line leaves out the hyperfine field of that order, which would split it.", "The remaining notes are on the crystal's structure and ground state.", "r²SCAN can choose the wrong magnetic order, or give one to a crystal that really has none."], "caution": "The crystal's structure or ground state is in some doubt; see the notes after the results.", "values": {"sites": {"K": {"Vzz_1e21_V_per_m2": 1.7, "asymmetry": 0.6, "Vzz_axis": "at 80° to its shortest bond (to F)", "isotope": "39K", "quadrupole_coupling_size_MHz": 2.47, "highest_NQR_line_MHz": 1.31}, "Ag": {"Vzz_1e21_V_per_m2": 0.175, "asymmetry": 0.0}, "F1": {"Vzz_1e21_V_per_m2": 13.3, "asymmetry": 0.05}, "F2": {"Vzz_1e21_V_per_m2": 25.9, "asymmetry": 0.06}}}, "structure": {"cell": {"a": 11.011, "c": 10.272}, "sites": [["K", "18f", 0.0576, 0.4825, 0.3228], ["Ag", "3a", 0, 0, 0], ["F", "18f", 0.0382, 0.1763, 0.8918], ["F", "18f", 0.0902, 0.2643, 0.389]], "relaxed_in": "r²SCAN", "starting_structure": "a calculated one from the Alexandria database"}, "ground_state": {"method": "r²SCAN", "program": "dft", "energy_above_hull_meV_per_atom": 53, "magnetic_order": "ferrimagnetic"}, "notes_on_the_results": {"notes": ["The remaining notes are on the crystal's structure and ground state.", "Without a U, the gap in r²SCAN of a compound with moments on an open d shell can be several times too narrow."]}, "run_times": {"this_property": ["r²SCAN single point with electric field gradients (19 atoms, 128 k-points, spin-polarised): 29 s on 16 vCPUs (Intel Xeon)."]}}